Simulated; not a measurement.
{"formula": "ScRu2Ga", "space_group": "Fm-3m", "property": "Mössbauer parameters", "of": {"nucleus": "99Ru"}, "method": {"name": "r²SCAN", "program": "dft", "known_error": "In our tests its isomer shifts missed 11 measured ones by 0.06 mm/s on average, of a range of 1.9."}, "notes": ["The parameters are for atoms at rest. Velocities are for the γ ray of 89.4 keV.", "The isomer shift is against Ru metal, from the density at the nucleus by a straight line that is fitted to the measured shifts of 11 sites. Four of those are complex ions, which we calculated in salts of our own choice."], "structure": {"cell": {"a": 6.186}, "sites": [["Sc", "4a", 0, 0, 0], ["Ru", "8c", 0.25, 0.25, 0.25], ["Ga", "4b", 0.5, 0.5, 0.5]], "relaxed_in": "r²SCAN", "starting_structure": "a calculated one from the Open Quantum Materials Database"}, "values": {"sites": {"Ru": {"isomer_shift_mm_per_s": -0.45, "quadrupole_coupling_mm_per_s": 0}}}, "ground_state": {"method": "r²SCAN", "program": "dft", "energy_above_hull_meV_per_atom": 55, "magnetic_order": "none"}, "notes_on_the_results": {"notes": ["By Löwdin's projections, Ru's d orbitals hold 7.54 electrons. These counts move charge from anions to cations, so they compare only between sites with like neighbours, and to about 0.03 electron.", "The remaining notes are on the crystal's structure and ground state.", "The crystal lies 55 meV per atom above another structure of this formula, one from OQMD in space group P4/mmm."]}, "run_times": {"this_property": ["r²SCAN single point with electric field gradients, 2 runs (4 atoms): 14 s (19×19×19 k-mesh) and 27 s (26×26×26 k-mesh) on 4 vCPUs (Intel Xeon).", "r²SCAN single point (4 atoms, 15×15×15 k-mesh): 8 s on 4 vCPUs (Intel Xeon).", "Together these used 3.3 vCPU-minutes."]}}